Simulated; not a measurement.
{"formula": "LiCu6Al6", "space_group": "Immm", "property": "Bader charges", "method": {"name": "r²SCAN, with Bader's analysis of the density", "program": "our DFT code", "known_error": "In our tests on over 100 crystals, our DFT code's and VASP's mean charges of an element differed by 0.01 e in the median, and by about 0.3 e at most, in perchlorates, where our DFT code's match a calculation with all the electrons."}, "notes": ["Sites are numbered by element in the order of the structure's list, and are given only where an element's atoms differ by 0.05 e or more.", "A Bader charge is not an oxidation state: in a salt it's usually smaller, and in an alloy it also counts how the atoms share the space.", "Our own script averages the atoms' charges, and gives any maximum of the density on a bond between two like atoms of a non-metal or metalloid to those atoms.", "Electrons between the atoms, as in an electride, count as an atom's unless the density has a maximum there."], "structure": {"cell": {"a": 4.982, "b": 8.418, "c": 8.531}, "sites": [["Li", "2a", 0, 0, 0], ["Cu", "4h", 0, 0.263, 0.5], ["Cu", "8k", 0.25, 0.25, 0.25], ["Al", "4g", 0, 0.3432, 0], ["Al", "4i", 0, 0, 0.3439], ["Al", "4j", 0.5, 0, 0.188]], "relaxed_in": "r²SCAN", "starting_structure": "a calculated one from the Alexandria database"}, "values": {"mean_charges_e": {"Li": 0.88, "Cu": -1.23, "Al": 1.08}, "charges_of_unlike_sites_e": {"Cu1": -1.06, "Cu2": -1.32, "Al1": 0.95, "Al2": 1.07, "Al3": 1.23}, "mean_basin_volumes_Å3": {"Li": 3.8, "Cu": 17.9, "Al": 11.3}}, "ground_state": {"method": "r²SCAN", "program": "our DFT code", "energy_above_hull_meV_per_atom": 0, "magnetic_order": "none"}, "run_times": {"this_property": ["Our DFT code, r²SCAN single point with Bader charges (13 atoms, 500 k-points): 21 s on 16 vCPUs (Intel Xeon)."]}}